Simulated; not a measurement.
{"formula": "TaNbMo2", "space_group": "P4/mmm", "property": "Bader charges", "method": {"name": "r²SCAN, with Bader's analysis of the density", "program": "our DFT code", "known_error": "In our tests on over 100 crystals, our DFT code's and VASP's mean charges of an element differed by 0.01 e in the median, and by about 0.3 e at most, in perchlorates, where our DFT code's match a calculation with all the electrons."}, "notes": ["A Bader charge is not an oxidation state: in a salt it's usually smaller, and in an alloy it also counts how the atoms share the space.", "Our own script averages the atoms' charges, and gives any maximum of the density on a bond between two like atoms of a non-metal or metalloid to those atoms.", "Electrons between the atoms, as in an electride, count as an atom's unless the density has a maximum there.", "The values leave out spin–orbit coupling."], "values": {"mean_charges_e": {"Ta": 0.55, "Nb": 0.58, "Mo": -0.57}, "mean_basin_volumes_Å3": {"Ta": 15.6, "Nb": 15.0, "Mo": 18.0}}, "structure": {"cell": {"a": 3.216, "c": 6.439}, "sites": [["Ta", "1a", 0, 0, 0], ["Nb", "1b", 0, 0, 0.5], ["Mo", "2h", 0.5, 0.5, 0.2503]], "relaxed_in": "r²SCAN", "starting_structure": "a calculated one from the Open Quantum Materials Database"}, "ground_state": {"method": "r²SCAN", "program": "our DFT code", "energy_above_hull_meV_per_atom": 1, "magnetic_order": "none"}, "run_times": {"this_property": ["Our DFT code, r²SCAN single point with Bader charges (4 atoms, 3,150 k-points): 23 s on 4 vCPUs (AMD EPYC)."]}}